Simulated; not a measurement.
{"subject": "A step of wet etching: the Si–N bond of Si(OH)₃–NHSiH₃, attacked in water by water, helped by NH₄⁺, with 3 further water molecules", "context": "The cluster is a free molecule that stands for one site of silicon nitride, with no lattice to hold it. The etchant is met in ammonium salts. Clusters and etchants are crossed systematically, so this needn't be a workable etch, and one step's rate isn't a film's etch rate.", "cluster_smiles": "O[Si:1](O)(O)[NH:2][SiH3]", "etchant_smiles": "[OH2:3].[NH4+]", "numbered_atoms": "1 is the centre, 2 leaves it, and 3 or an atom like it attacks. Protons on N, O, S and halogens are free to move, so the names are of the starting forms.", "total_charge": 1, "method": {"search": "A learned potential (OrbMol-v2), with a correction for the solvent that we fitted to DFT, searched at random for the complexes, intermediates and saddles, with protons passing directly or by way of the other molecules. It kept only paths on which the named etchant breaks the named bond, though a water may bind the centre too, and which leave the cluster's other bonds whole. So an attack by another of the molecules, on another bond or on a capping group may be faster. Most of that search ran on a quicker network that we taught to copy the potential, which then refined the lowest. All structures are closed shells, so no path by way of radicals, or of the solid's own electrons and holes, was searched.", "structures_and_vibrations": "B3LYP-D4 in PySCF, in a C-PCM continuum of water with SMD's radii (but at least 2 Å for metals), then converged the lowest candidates, followed each saddle downhill to both its ends by relaxations in short steps, and gave the vibrations, by differences of its forces. Its basis is def2-SVP on H to F, and def2-TZVP on heavier atoms without the main groups' f functions, with diffuse functions on N, chalcogens and halogens. Every structure, vibration and energy here is from DFT or beyond. ", "energies": "Final energies are single points by PySCF, in the def2-TZVPD basis with density fitting, in SMD's continuum of water at 25 °C, with SMD18's radii for Br and I and at least 2 Å for each metal. Elements past Kr have def2's scalar-relativistic core potentials, and there is no other relativity, no spin–orbit coupling and no counterpoise correction. The second continuum is C-PCM, with 1.2 times the van der Waals radii (1.32 Å for H, and at least 2.4 Å for metals) and no surface tensions. The values in a vacuum are on the same structures. There most ions with two or more negative charges don't bind their last electrons, which only the basis holds in. CCSD(T) is a composite estimate of its basis limit in a vacuum, with ωB97M-V's solvation energy added: Hartree–Fock in quadruple zeta, MP2's correlation extrapolated from triple and quadruple zeta (both by PySCF), and Psi4's DLPNO-CCSD(T) less its local MP2 in triple zeta, with its normal cut-offs, but for a tight one on pairs and looser ones on triples. The bases are jun-cc-pV(n+d)Z for H, B to F and Al to Cl, cc-pwCVnZ for the d block, and aug-cc-pwCVnZ less its highest diffuse shell for the heavier p block, with core potentials from Cu on. The d block's outer cores and the heavier p block's d shells are correlated, and other cores are frozen. On 14 small reactions of ours, the local approximation was 0.014 eV (0.6% of their mean size) from canonical CCSD(T) on average, and at most 0.04 eV (3%), and bound every complex a little too weakly.", "charges_and_bond_orders": "Charges, Wiberg's bond orders (both in intrinsic atomic orbitals) and frontier levels are ωB97M-V's in SMD. Atoms are numbered by their lines in that point's own structure, and angles are in degrees.", "free_energies": "A free energy adds to each method's energy the zero-point and thermal terms of a rigid rotor and harmonic oscillator, with Grimme's free-rotor entropy for soft modes, at 1 mol/L. Each state is the lowest arrangement that was found for it, with no symmetry number or entropy of conformers, so values are for one bond. Changes of conformer and of hydrogen bonds, the moves of protons away from an intermediate's centre or within the reactants' and products' complexes, and a metal's uptake of water are all taken to be fast.", "barriers_and_rates": "The barrier is the largest rise in free energy along the path, from the separate reactants, their complex, or any intermediate that is reached before that rise's top. B3LYP-D4, with estimated thermal terms, judges which minima off the path are so reached. But where such a minimum seemed deep enough to raise the barrier, and its way in lay within about 30 kJ/mol of that top, ωB97M-V at 25 °C settles it for all methods. Every method's barrier is along the path that is lowest by ωB97M-V, which needn't be its own lowest. Rates are Eyring's, with no tunnelling or recrossing. The continuum is that of pure water at 25 °C at every temperature, which is a rough stand-in for a hot or concentrated bath, and its own entropy is counted in the energy. Bringing molecules together costs a gas's entropy here, so a barrier from the separate reactants probably grows too fast with temperature, by roughly 15 kJ/mol in 100 K, and these rates give no reliable activation energy."}, "known_errors": "These calculations missed their check against measurements, in every method. On 31 measured rates of molecules in water, ωB97M-V's barriers are 13 kJ/mol (17%) off on average, which is over a hundredfold in rate. It orders 49 of 53 clearly different pairs of molecules' rates rightly, but its differences are about as far off as the measured ones are large. Against 19 etch rates of Si, Ge and their compounds, each taken as one site's barrier, it's 27 kJ/mol (30%) off, and orders only 16 of 21 clear pairs rightly, so it doesn't predict selectivities. Its 22 activation energies are 30 kJ/mol (51%) too low on average. No molecule tested an oxidation, fluoride's attack on Si, or any bond of Si or Ge but Si–O, and nothing tested HfO₂, ZrO₂, a low-k film or any III–V compound but AlN. For Si–N bonds, ωB97M-V's barriers are 38 kJ/mol (40%) too low on average against six etch rates of silicon nitride, and they wrongly make it faster than silica in dilute HF. Water's own path also runs in such a bath, so a barrier above water's doesn't mean that this etchant slows the step. In our own tests, three new searches in place of the one, with an earlier and less thorough way of following them up, moved 102 barriers by 4 kJ/mol (6%) on average, 13 of them by over 10, and by at most 26. Converging and vibrating the structures again in a triple-zeta basis on every atom moved 21 smaller cases' barriers by 1.2 kJ/mol (1.4%) on average, and by at most 4. The forces leave out the grid's response. Adding it, on a finer grid, moved 34 structures' free energies by 0.3 kJ/mol on average (0.4% of a typical barrier), and by at most 3.", "separate_reactants": {"about": "The zero of every level is the cluster alone at 1 mol/L, and the etchant together with its waters at 1 mol/L, each in the continuum. The etchant's waters are arranged as in a further search, for forms with fewer hydrogen bonds, whose softer vibrations lower the free energy. ", "cluster": {"centre": "Si2", "centre's_charge": 1.91, "centre's_neighbours": [{"atoms": "Si2–N5", "group": "NH(Si), which leaves", "length_ang": 1.702, "bond_order": 0.78, "charge": -1.22, "hydrogen_bonds_accepted": 0}, {"atoms": "Si2–O1", "group": "OH", "length_ang": 1.643, "bond_order": 0.74, "charge": -0.91, "hydrogen_bonds_accepted": 0, "angle_from_the_leaving_atom": 114}, {"atoms": "Si2–O3", "group": "OH", "length_ang": 1.643, "bond_order": 0.74, "charge": -0.91, "hydrogen_bonds_accepted": 0, "angle_from_the_leaving_atom": 103}, {"atoms": "Si2–O4", "group": "OH", "length_ang": 1.643, "bond_order": 0.74, "charge": -0.91, "hydrogen_bonds_accepted": 0, "angle_from_the_leaving_atom": 115}], "highest_filled_eV": -9.897, "lowest_empty_eV": 0.642}, "etchant_with_its_waters": {"molecules": "NH₄⁺ + 4 H₂O", "highest_filled_eV": -11.827, "imaginary_modes_counted_as_real_per_cm": ["42i", "26i", "24i"]}}, "mechanism": "associative: the centre takes a new group, and the bond breaks afterwards", "lowest_path_found": [{"point": "the reactants' complex", "molecules": "Si₂H₇NO₃ + NH₄⁺ + 4 H₂O", "free_energy_at_25_C_kJ_per_mol": {"ωB97M-V": 29.6, "PBE0-D3(BJ)": 20.2, "r²SCAN-D4": 16.3, "LC-ωPBE-D3(BJ)": 31.3, "ωB97M-V in C-PCM": 27.8}, "energy_without_thermal_terms_by_ωB97M-V_kJ_per_mol": -60.6, "centre": "Si2", "centre's_charge": 1.9, "centre's_neighbours": [{"atoms": "Si2–N5", "group": "NH(Si), which leaves", "length_ang": 1.704, "bond_order": 0.79, "charge": -1.21, "hydrogen_bonds_accepted": 0}, {"atoms": "Si2–O1", "group": "OH", "length_ang": 1.639, "bond_order": 0.74, "charge": -0.9, "hydrogen_bonds_accepted": 1, "angle_from_the_leaving_atom": 110}, {"atoms": "Si2–O3", "group": "OH", "length_ang": 1.654, "bond_order": 0.71, "charge": -0.88, "hydrogen_bonds_accepted": 1, "angle_from_the_leaving_atom": 113}, {"atoms": "Si2–O4", "group": "OH", "length_ang": 1.635, "bond_order": 0.76, "charge": -0.94, "hydrogen_bonds_accepted": 0, "angle_from_the_leaving_atom": 108}]}, {"point": "saddle 1", "what": "Between the two ends of its descents, Si2–O10 forms and H13 moves from N8 to O3.", "unstable_mode_per_cm": "791i", "that_mode_mostly_changes": ["N8–H13", "O3–H13"], "free_energy_at_25_C_kJ_per_mol": {"ωB97M-V": 79.6, "PBE0-D3(BJ)": 72.0, "r²SCAN-D4": 58.8, "LC-ωPBE-D3(BJ)": 79.5, "ωB97M-V in C-PCM": 81.9}, "energy_without_thermal_terms_by_ωB97M-V_kJ_per_mol": -8.6, "centre": "Si2", "centre's_charge": 1.84, "centre's_neighbours": [{"atoms": "Si2–N5", "group": "NH₂(Si), which leaves", "length_ang": 1.931, "bond_order": 0.45, "charge": -0.94, "hydrogen_bonds_accepted": 0}, {"atoms": "Si2–O1", "group": "OH", "length_ang": 1.64, "bond_order": 0.77, "charge": -0.93, "hydrogen_bonds_accepted": 0, "angle_from_the_leaving_atom": 91}, {"atoms": "Si2–O3", "group": "OH", "length_ang": 1.612, "bond_order": 0.81, "charge": -0.99, "hydrogen_bonds_accepted": 1, "angle_from_the_leaving_atom": 94}, {"atoms": "Si2–O4", "group": "OH", "length_ang": 1.657, "bond_order": 0.72, "charge": -0.91, "hydrogen_bonds_accepted": 0, "angle_from_the_leaving_atom": 90}, {"atoms": "Si2–O10", "group": "OH₂", "length_ang": 2.08, "bond_order": 0.31, "charge": -0.7, "hydrogen_bonds_accepted": 0, "angle_from_the_leaving_atom": 176}], "other_changing_bonds": [{"atoms": "O3–H13", "length_ang": 1.195, "bond_order": 0.43}, {"atoms": "N8–H13", "length_ang": 1.302, "bond_order": 0.42}]}, {"point": "intermediate 1", "what": "an adduct", "molecules": "Si₂H₁₀NO₄⁺ + NH₃ + 3 H₂O", "free_energy_at_25_C_kJ_per_mol": {"ωB97M-V": 69.9, "PBE0-D3(BJ)": 65.8, "r²SCAN-D4": 55.2, "LC-ωPBE-D3(BJ)": 71.5, "ωB97M-V in C-PCM": 74.7}, "energy_without_thermal_terms_by_ωB97M-V_kJ_per_mol": -26.8, "centre": "Si2", "centre's_charge": 1.86, "centre's_neighbours": [{"atoms": "Si2–N5", "group": "NH₂(Si), which leaves", "length_ang": 1.946, "bond_order": 0.44, "charge": -0.93, "hydrogen_bonds_accepted": 0}, {"atoms": "Si2–O1", "group": "OH", "length_ang": 1.658, "bond_order": 0.71, "charge": -0.9, "hydrogen_bonds_accepted": 0, "angle_from_the_leaving_atom": 87}, {"atoms": "Si2–O3", "group": "OH", "length_ang": 1.657, "bond_order": 0.73, "charge": -0.91, "hydrogen_bonds_accepted": 0, "angle_from_the_leaving_atom": 89}, {"atoms": "Si2–O4", "group": "OH", "length_ang": 1.647, "bond_order": 0.75, "charge": -0.93, "hydrogen_bonds_accepted": 0, "angle_from_the_leaving_atom": 89}, {"atoms": "Si2–O11", "group": "OH₂", "length_ang": 1.884, "bond_order": 0.43, "charge": -0.72, "hydrogen_bonds_accepted": 0, "angle_from_the_leaving_atom": 177}]}, {"point": "saddle 2", "what": "Between the two ends of its descents, H26 moves from O9 to N8 and H29 moves from O11 to O9.", "unstable_mode_per_cm": "1018i", "that_mode_mostly_changes": ["O9–H26", "N8–H26"], "free_energy_at_25_C_kJ_per_mol": {"ωB97M-V": 72.8, "PBE0-D3(BJ)": 62.3, "r²SCAN-D4": 47.1, "LC-ωPBE-D3(BJ)": 69.5, "ωB97M-V in C-PCM": 75.4}, "energy_without_thermal_terms_by_ωB97M-V_kJ_per_mol": -15.6, "centre": "Si2", "centre's_charge": 1.86, "centre's_neighbours": [{"atoms": "Si2–N5", "group": "NH₂(Si), which leaves", "length_ang": 1.962, "bond_order": 0.43, "charge": -0.93, "hydrogen_bonds_accepted": 0}, {"atoms": "Si2–O1", "group": "OH", "length_ang": 1.663, "bond_order": 0.71, "charge": -0.92, "hydrogen_bonds_accepted": 0, "angle_from_the_leaving_atom": 87}, {"atoms": "Si2–O3", "group": "OH", "length_ang": 1.662, "bond_order": 0.72, "charge": -0.92, "hydrogen_bonds_accepted": 0, "angle_from_the_leaving_atom": 88}, {"atoms": "Si2–O4", "group": "OH", "length_ang": 1.654, "bond_order": 0.73, "charge": -0.92, "hydrogen_bonds_accepted": 0, "angle_from_the_leaving_atom": 87}, {"atoms": "Si2–O11", "group": "OH₂", "length_ang": 1.842, "bond_order": 0.47, "charge": -0.75, "hydrogen_bonds_accepted": 0, "angle_from_the_leaving_atom": 178}], "other_changing_bonds": [{"atoms": "N8–H26", "length_ang": 1.285, "bond_order": 0.44}, {"atoms": "O9–H26", "length_ang": 1.22, "bond_order": 0.42}, {"atoms": "O9–H29", "length_ang": 1.368, "bond_order": 0.3}, {"atoms": "O11–H29", "length_ang": 1.096, "bond_order": 0.54}]}, {"point": "intermediate 2", "what": "an adduct", "molecules": "Si₂H₉NO₄ + NH₄⁺ + 3 H₂O", "free_energy_at_25_C_kJ_per_mol": {"ωB97M-V": 35.8, "PBE0-D3(BJ)": 33.2, "r²SCAN-D4": 23.3, "LC-ωPBE-D3(BJ)": 36.6, "ωB97M-V in C-PCM": 37.3}, "energy_without_thermal_terms_by_ωB97M-V_kJ_per_mol": -68.0, "centre": "Si2", "centre's_charge": 1.85, "centre's_neighbours": [{"atoms": "Si2–N5", "group": "NH₂(Si), which leaves", "length_ang": 2.024, "bond_order": 0.38, "charge": -0.93, "hydrogen_bonds_accepted": 0}, {"atoms": "Si2–O1", "group": "OH", "length_ang": 1.672, "bond_order": 0.7, "charge": -0.92, "hydrogen_bonds_accepted": 0, "angle_from_the_leaving_atom": 85}, {"atoms": "Si2–O3", "group": "OH", "length_ang": 1.674, "bond_order": 0.71, "charge": -0.92, "hydrogen_bonds_accepted": 0, "angle_from_the_leaving_atom": 84}, {"atoms": "Si2–O4", "group": "OH", "length_ang": 1.674, "bond_order": 0.68, "charge": -0.89, "hydrogen_bonds_accepted": 1, "angle_from_the_leaving_atom": 85}, {"atoms": "Si2–O11", "group": "OH", "length_ang": 1.745, "bond_order": 0.6, "charge": -0.89, "hydrogen_bonds_accepted": 1, "angle_from_the_leaving_atom": 177}]}, {"point": "saddle 3", "what": "Between the two ends of its descents, Si2–N5 breaks.", "unstable_mode_per_cm": "177i", "that_mode_mostly_changes": ["Si2–N5"], "free_energy_at_25_C_kJ_per_mol": {"ωB97M-V": 43.8, "PBE0-D3(BJ)": 41.0, "r²SCAN-D4": 31.7, "LC-ωPBE-D3(BJ)": 46.8, "ωB97M-V in C-PCM": 42.6}, "energy_without_thermal_terms_by_ωB97M-V_kJ_per_mol": -54.4, "centre": "Si2", "centre's_charge": 1.89, "centre's_neighbours": [{"atoms": "Si2–N5", "group": "NH₂(Si), which leaves", "length_ang": 2.387, "bond_order": 0.22, "charge": -0.97, "hydrogen_bonds_accepted": 0}, {"atoms": "Si2–O1", "group": "OH", "length_ang": 1.65, "bond_order": 0.74, "charge": -0.9, "hydrogen_bonds_accepted": 0, "angle_from_the_leaving_atom": 85}, {"atoms": "Si2–O3", "group": "OH", "length_ang": 1.649, "bond_order": 0.71, "charge": -0.9, "hydrogen_bonds_accepted": 1, "angle_from_the_leaving_atom": 79}, {"atoms": "Si2–O4", "group": "OH", "length_ang": 1.66, "bond_order": 0.72, "charge": -0.92, "hydrogen_bonds_accepted": 0, "angle_from_the_leaving_atom": 79}, {"atoms": "Si2–O11", "group": "OH", "length_ang": 1.697, "bond_order": 0.65, "charge": -0.89, "hydrogen_bonds_accepted": 1, "angle_from_the_leaving_atom": 178}]}, {"point": "the products' complex", "molecules": "SiH₄O₄ + SiH₅N + NH₄⁺ + 3 H₂O", "free_energy_at_25_C_kJ_per_mol": {"ωB97M-V": 1.5, "PBE0-D3(BJ)": -7.7, "r²SCAN-D4": -15.4, "LC-ωPBE-D3(BJ)": 5.7, "ωB97M-V in C-PCM": -2.0}, "energy_without_thermal_terms_by_ωB97M-V_kJ_per_mol": -91.8, "centre": "Si2", "centre's_charge": 1.93, "centre's_neighbours": [{"atoms": "Si2–N5", "group": "NH₂(Si), which leaves", "length_ang": 3.747, "bond_order": 0, "charge": -0.99, "hydrogen_bonds_accepted": 1}, {"atoms": "Si2–O1", "group": "OH", "length_ang": 1.653, "bond_order": 0.71, "charge": -0.89, "hydrogen_bonds_accepted": 1}, {"atoms": "Si2–O3", "group": "OH", "length_ang": 1.627, "bond_order": 0.77, "charge": -0.93, "hydrogen_bonds_accepted": 0}, {"atoms": "Si2–O4", "group": "OH", "length_ang": 1.627, "bond_order": 0.77, "charge": -0.93, "hydrogen_bonds_accepted": 1}, {"atoms": "Si2–O7", "group": "OH", "length_ang": 1.637, "bond_order": 0.76, "charge": -0.91, "hydrogen_bonds_accepted": 0}]}], "barrier": {"at_25_C_kJ_per_mol": {"ωB97M-V": 79.6, "PBE0-D3(BJ)": 72.0, "r²SCAN-D4": 58.8, "LC-ωPBE-D3(BJ)": 79.5, "ωB97M-V in C-PCM": 81.9}, "range_over_the_methods_kJ_per_mol": 23.1, "that_range_as_percent_of_ωB97M-V's_barrier": 29, "by_ωB97M-V_it_runs": "from the separate reactants to saddle 1", "its_parts_by_ωB97M-V_kJ_per_mol": {"energy_in_a_vacuum": -45.7, "the_continuum": 37.2, "zero_point_energy": 17.0, "thermal_enthalpy": -13.9, "minus_T_times_entropy": 85.0}, "the_same_rise_by_the_structures'_B3LYP-D4_kJ_per_mol": 80.1}, "rates": [{"celsius": 25, "barrier_by_ωB97M-V_kJ_per_mol": 79.6, "log10_of_the_rate_per_second_with_1_mol_per_L_of_etchant": {"ωB97M-V": -1.1, "PBE0-D3(BJ)": 0.2, "r²SCAN-D4": 2.5, "LC-ωPBE-D3(BJ)": -1.1, "ωB97M-V in C-PCM": -1.6}, "log10_of_the_dilute_rate_constant_from_the_separate_reactants_by_ωB97M-V_L_per_mol_s": -1.1}, {"celsius": 80, "barrier_by_ωB97M-V_kJ_per_mol": 94.6, "log10_of_the_rate_per_second_with_1_mol_per_L_of_etchant": {"ωB97M-V": -1.1, "PBE0-D3(BJ)": 0.0, "r²SCAN-D4": 1.9, "LC-ωPBE-D3(BJ)": -1.1, "ωB97M-V in C-PCM": -1.5}}], "net_reaction": {"about": "That bond's reaction with the neutral reagent, between separate molecules in the continuum with no explicit water, each at 1 mol/L but for water, which is pure. Against eight measured equilibria, ωB97M-V's net reactions are 28 kJ/mol (109%) too favourable for the four in which HF replaces a borate's OH, and 6 (47%) off on average for the rest.", "smiles": "O + O[Si](O)(O)N[SiH3] >> N[SiH3] + O[Si](O)(O)O", "free_energy_at_25_C_kJ_per_mol": {"ωB97M-V": -37.4, "PBE0-D3(BJ)": -35.2, "r²SCAN-D4": -40.4, "LC-ωPBE-D3(BJ)": -33.6, "CCSD(T)": -36.3, "ωB97M-V in C-PCM": -41.5}, "energy_without_thermal_terms_by_ωB97M-V_kJ_per_mol": -22.4}, "other_saddles_or_held_points": {"about": "These are the structures' own B3LYP-D4 energies, with no thermal terms, above the reactants' complex. None is on the paths above.", "list": [{"between": ["intermediate 2", "an adduct"], "is_a_saddle": true, "energy_kJ_per_mol": 85.3, "changing_bonds_ang": ["O–H 1.33", "O–H 1.09", "O–H 1.08", "O–H 1.36", "O–H 1.11", "O–H 1.39"]}, {"between": ["the reactants' complex", "intermediate 2"], "is_a_saddle": true, "energy_kJ_per_mol": 87.9, "changing_bonds_ang": ["O–H 1.28", "O–H 1.07", "O–H 1.12", "O–H 1.41", "O–H 1.14", "O–H 1.31"]}]}, "starts_in_the_search": 9897, "series": ["Si–NHSiH₃, with NH₂ or OH on the centre, in which what changes is the number of OH groups on the centre", "Si–NHSiH₃, with OH or F on the centre, in which what changes is the number of F groups on the centre", "Si(OH)–NHSiH₃, with OH or NHSiH₃ on the centre, in which what changes is the number of NHSiH₃ groups on the centre", "Si(OH)₃ bound to N, in which what changes is the group that leaves", "Si(OH)₃ bound to SiH₃ through a bridge, in which what changes is the bridge", "Si(OH)₃–NHSiH₃ with each etchant"], "structures_ang": {"the separate cluster": ["O 0.000 -0.064 -2.437", "Si -0.489 0.270 -0.905", "O 0.130 1.678 -0.326", "O -2.114 0.338 -1.137", "N 0.019 -0.865 0.258", "Si 0.918 -0.615 1.723", "H 0.947 -0.204 -2.588", "H -0.049 2.507 -0.793", "H -2.675 0.465 -0.358", "H -0.240 -1.836 0.075", "H 2.266 -0.049 1.460", "H 1.068 -1.937 2.377", "H 0.219 0.311 2.650"], "the reactants' complex": ["O 0.806 0.820 -0.726", "Si 0.791 0.602 0.899", "O 0.216 2.020 1.527", "O -0.204 -0.611 1.359", "N 2.361 0.228 1.445", "Si 2.909 -1.220 2.232", "O -0.531 -2.513 -0.541", "N -2.750 -0.831 -1.062", "O 1.406 -1.501 -2.140", "O -1.889 3.363 0.289", "O -1.544 1.629 -1.748", "H -0.026 1.138 -1.172", "H 0.220 2.130 2.490", "H -0.319 -1.380 0.745", "H 3.082 0.934 1.287", "H 2.334 -1.378 3.593", "H 2.545 -2.430 1.453", "H 4.385 -1.133 2.343", "H -0.519 -3.469 -0.382", "H 0.215 -2.314 -1.165", "H -1.983 -1.528 -0.930", "H -3.411 -1.167 -1.771", "H -2.348 0.088 -1.361", "H -3.249 -0.708 -0.174", "H 2.316 -1.782 -1.959", "H 1.315 -0.625 -1.697", "H -1.134 2.982 0.794", "H -1.642 4.285 0.120", "H -1.758 2.359 -1.108", "H -1.593 2.013 -2.637"], "saddle 1": ["O 1.819 0.334 -1.018", "Si 0.526 1.006 -0.266", "O -0.883 0.225 -0.209", "O 0.741 2.425 0.561", "N 0.068 2.013 -1.849", "Si -1.665 2.544 -1.927", "O 0.829 -2.579 1.191", "N -2.160 -0.193 1.895", "O -0.974 -2.398 -0.804", "O 1.045 0.053 1.508", "O 3.206 -1.772 0.022", "H 2.329 -0.403 -0.598", "H -1.482 0.039 0.809", "H 0.882 2.367 1.516", "H 0.281 1.428 -2.667", "H -2.454 1.413 -2.443", "H -2.081 2.973 -0.581", "H -1.711 3.683 -2.871", "H 0.146 -2.662 0.473", "H 0.570 -3.186 1.901", "H 0.702 2.818 -1.938", "H -3.167 -0.221 1.716", "H -1.990 0.529 2.600", "H -1.892 -1.092 2.304", "H -0.953 -1.408 -0.713", "H -0.600 -2.586 -1.679", "H 1.949 0.203 1.829", "H 0.927 -0.942 1.481", "H 3.529 -2.351 -0.685", "H 2.463 -2.260 0.440"], "intermediate 1": ["O 0.394 1.739 0.667", "Si 0.405 0.194 1.270", "O 1.375 -0.198 2.555", "O -0.655 -0.931 0.699", "N -0.960 0.773 2.531", "Si -2.338 1.746 1.864", "O 2.361 -2.832 0.014", "N -1.117 1.560 -2.382", "O 0.978 -0.085 -2.396", "O 0.077 -2.500 -1.476", "O 1.767 -0.283 0.059", "H 1.003 1.959 -0.052", "H 2.276 -0.496 2.364", "H -0.405 -1.511 -0.057", "H -0.497 1.314 3.273", "H -3.496 1.506 2.753", "H -2.627 1.282 0.496", "H -1.931 3.162 1.906", "H 2.215 -3.292 0.855", "H 1.553 -3.004 -0.522", "H -1.843 1.159 -1.784", "H -1.546 1.741 -3.292", "H -0.878 2.469 -1.980", "H -1.315 -0.065 3.008", "H 1.603 0.166 -3.093", "H 0.187 0.573 -2.443", "H -0.563 -3.011 -1.993", "H 0.362 -1.745 -2.042", "H 1.534 -0.147 -0.924", "H 2.082 -1.242 0.122"], "saddle 2": ["O 0.128 1.871 0.743", "Si 0.314 0.321 1.315", "O 1.241 0.042 2.666", "O -0.596 -0.912 0.694", "N -1.194 0.690 2.515", "Si -2.843 0.671 1.766", "O 2.569 -2.491 0.209", "N -1.003 1.534 -2.377", "O 1.097 0.185 -2.186", "O 0.411 -2.323 -1.482", "O 1.740 0.040 0.184", "H 0.767 2.171 0.081", "H 2.188 -0.094 2.523", "H -0.260 -1.439 -0.066", "H -1.017 1.590 2.977", "H -3.691 1.571 2.580", "H -3.346 -0.713 1.835", "H -2.749 1.169 0.383", "H 3.416 -2.671 -0.226", "H 1.880 -2.691 -0.466", "H -1.681 1.179 -1.696", "H -1.431 1.479 -3.305", "H -0.843 2.522 -2.165", "H -1.162 -0.001 3.274", "H 1.785 0.505 -2.789", "H 0.091 0.863 -2.311", "H -0.140 -2.856 -2.074", "H 0.654 -1.500 -1.978", "H 1.511 0.154 -0.882", "H 2.166 -0.863 0.258"], "intermediate 2": ["O -0.088 2.005 0.176", "Si 0.970 0.807 0.669", "O 2.272 1.182 1.651", "O 0.473 -0.789 0.575", "N -0.088 0.831 2.395", "Si 0.126 -0.564 3.513", "O -2.246 -1.077 0.300", "N -2.222 0.531 -2.000", "O 0.389 0.119 -2.965", "O 0.869 -2.290 -1.681", "O 1.847 0.853 -0.839", "H 0.104 2.358 -0.704", "H 3.098 1.348 1.174", "H 0.737 -1.306 -0.226", "H -1.079 0.914 2.137", "H -0.154 -0.080 4.885", "H 1.513 -1.053 3.428", "H -0.852 -1.600 3.133", "H -1.272 -1.065 0.463", "H -2.468 -2.011 0.164", "H -2.299 -0.095 -1.160", "H -2.949 0.291 -2.682", "H -2.348 1.506 -1.709", "H 0.132 1.714 2.868", "H 0.716 0.469 -3.807", "H -1.276 0.417 -2.433", "H 0.738 -1.561 -2.328", "H 1.767 -2.617 -1.848", "H 0.975 0.497 -2.253", "H 2.615 0.266 -0.895"], "saddle 3": ["O -1.276 -1.049 2.553", "Si -0.300 -0.445 1.368", "O -0.809 -0.437 -0.201", "O 0.736 0.784 1.784", "N -1.786 1.423 1.399", "Si -3.272 1.226 0.461", "O 3.024 0.778 -1.393", "N 0.388 1.640 -1.698", "O 2.508 -1.843 -0.784", "O 0.073 -2.206 -2.029", "O 0.763 -1.764 1.274", "H -1.957 -0.487 2.944", "H -0.517 -1.178 -0.798", "H 1.660 0.501 1.865", "H -1.950 1.688 2.375", "H -4.302 2.204 0.897", "H -2.959 1.457 -0.964", "H -3.801 -0.138 0.678", "H 3.467 1.193 -0.637", "H 1.404 1.385 -1.605", "H -0.176 0.926 -1.187", "H 0.220 2.567 -1.292", "H -1.185 2.158 1.015", "H 0.118 1.655 -2.687", "H 2.916 -0.172 -1.140", "H 3.222 -2.490 -0.680", "H 1.014 -2.227 -1.741", "H -0.237 -3.121 -1.949", "H 1.034 -2.162 2.113", "H 1.981 -1.867 0.057"], "the products' complex": ["O -0.102 1.695 -2.363", "Si -1.019 0.421 -1.843", "O -1.919 0.777 -0.536", "O 0.094 -0.727 -1.539", "N -0.368 -2.478 0.440", "Si -2.028 -2.567 0.990", "O -2.139 0.005 -2.962", "N 2.458 0.052 -0.115", "O -0.366 1.592 1.549", "O 1.143 -0.584 2.323", "O 1.410 2.717 -0.218", "H -0.551 2.411 -2.839", "H -1.433 1.067 0.278", "H -0.122 -1.417 -0.817", "H 0.020 -3.357 0.089", "H -2.295 -3.746 1.857", "H -2.915 -2.653 -0.196", "H -2.310 -1.332 1.754", "H -1.842 -0.267 -3.843", "H 2.167 -0.269 0.834", "H 0.277 -2.100 1.144", "H 1.766 -0.310 -0.799", "H 3.403 -0.272 -0.340", "H 2.407 1.087 -0.138", "H 0.282 2.140 1.042", "H -0.785 2.193 2.184", "H 1.568 -0.463 3.185", "H 0.564 0.206 2.199", "H 0.926 2.542 -1.056", "H 1.708 3.637 -0.264"]}, "run_times": ["search by a learned potential (OrbMol-v2) plus a model of solvation (30 atoms): 1,088 s on 32 vCPUs (AMD EPYC).", "convergence of saddles, with the descents to their ends, by B3LYP-D4 in C-PCM water, in PySCF, 4 runs (30 atoms): 732 to 949 s each on 8 vCPUs (AMD EPYC).", "relaxation of the lowest candidates by B3LYP-D4 in C-PCM water, in PySCF, 5 runs (30 atoms): 68 to 597 s each on 8 vCPUs (AMD EPYC, Intel Xeon).", "vibrations by B3LYP-D4 in C-PCM water, in PySCF, 7 runs (30 atoms): 482 to 770 s each on 32 vCPUs (AMD EPYC, Intel Xeon).", "def2-TZVPD single points in PySCF, in four functionals in SMD water, and in ωB97M-V also in C-PCM and a vacuum, 13 runs (3 to 30 atoms): 18 to 1,280 s each on 4 vCPUs (AMD EPYC, Intel Xeon).", "search by a learned potential (OrbMol-v2) plus a model of solvation, 2 runs (13 to 17 atoms): 157 to 461 s each on 16 vCPUs (AMD EPYC, Intel Xeon).", "relaxation of the lowest candidates by B3LYP-D4 in C-PCM water, in PySCF, 5 runs (3 to 17 atoms): 17 to 172 s each on 4 vCPUs (AMD EPYC).", "vibrations by B3LYP-D4 in C-PCM water, in PySCF, 5 runs (3 to 17 atoms): 7 to 412 s each on 4 vCPUs (AMD EPYC).", "search by a learned potential (OrbMol-v2) plus a model of solvation, 3 runs (3 to 9 atoms): 10 to 208 s each on 4 vCPUs (AMD EPYC)."]}